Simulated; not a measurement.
{"title": "Selective deposition: the packing of a layer of SiMe₃(NHSiMe₃) [hexamethyldisilazane] on bare Ru(0001)", "series": [{"series": "Selective deposition: a layer of SiMe₃(NHSiMe₃) [hexamethyldisilazane] on each surface", "what_changes": "the surface"}, {"series": "Selective deposition: a layer of each inhibitor on bare Ru(0001)", "what_changes": "the inhibitor"}], "layer": "a layer of Si₂C₆H₁₈N from SiMe₃(NHSiMe₃), held by C–Ru and N–Ru bonds", "equation": "SiMe₃(NHSiMe₃) → Si₂C₆H₁₈N* + ½ H₂", "notation": "A star marks what is bound to the surface.", "method": {"slab": "The slab was cut from the bulk crystal, with 4 atomic layers. The lowest 2 are held at the bulk's places. Its pattern was then repeated in a wider cell. For this record DFT relaxed all but the 50 held atoms of the slab's 100 (Ru₁₀₀), in a periodic cell of 13.49 by 13.49 Å at 120° (1.57 nm²) that is 25 Å high.", "dft": "Plane-wave PAW DFT, with a cutoff of 510 eV (around which the plane waves fade out), a 2×2 mesh of k-points shifted from Γ by 0.5 and 0.5 of a step, Gaussian smearing of 0.2 eV and a dipole correction. Each gas is one molecule in a box, at the same cutoff. Structures were converged on r²SCAN+rVV10's own forces, nearly always to 0.04 eV/Å, and to 0.1 unless a doubt says otherwise, by our optimiser, in which a learned potential only chooses the next point. Each energy is then a single point with a search for lower electronic states, magnetic ones included. The values in optB88-vdW, rev-vdW-DF2 and RPBE are such single points on r²SCAN+rVV10's structures, and not those methods' own minima or saddles. RPBE has no dispersion term, so can put a state that dispersion binds, as it does a large adsorbed molecule, far too high.", "form": "Its form is the product of a first reaction on the clean face: scission of one of its C–H bonds. Our rule on r²SCAN+rVV10's rates picked it as the likeliest to last, of the forms that were calculated. The hydrogen that it leaves on the face is taken to go as H₂, with no barrier calculated. The fragment may well go on to lose more, which this layer leaves out.", "search": "Molecules were added one at a time, from 405 starts in all, which the potential PET-MAD (PET-MAD-S 1.6, learned from r²SCAN without spin), with D3(BJ) added, relaxed and ranked. The molecules could change their sites, and evenly spaced starts were tried too. The best were also annealed from 450 K with a second learned potential. At each listed coverage DFT took a few steps from the best few of each search, and relaxed the lowest. A lower packing may exist."}, "known_errors": ["This method's transition states missed our check against measurements: r²SCAN+rVV10 put 18 of 19, mostly of small molecules on silicon and metals, lower against the gas than experiments do, and was off by 0.38 eV on average (76% of their mean size, or 3.7 decades in a rate at 250 °C), and rev-vdW-DF2 by 0.30 eV (59%). A second check judged r²SCAN+rVV10's mean errors by pass marks that we fixed beforehand. Its measurements are mostly of small molecules, and its desorptions mostly of weakly bound ones, near 200 K. The 55 free-energy barriers to desorption from metals were 22% off, mostly too high, which passes, but is no better than guessing one value for all (rev-vdW-DF2 was 30% off, mostly too low, and misses). Without Au and Ag r²SCAN+rVV10's error is 32%, which would miss. The 31 on bare oxides and graphite were 18% off, which passes (rev-vdW-DF2 was 29% off, and misses). The 20 prefactors of desorption were 1.5 decades off, mostly too high, which only just passes, but is no better than guessing one value for all. The 16 free-energy barriers to a first reaction on metals were 26% off, mostly too low, which misses (rev-vdW-DF2 was 26% off, mostly too low, and misses). The 14 free-energy barriers to a layer's decomposition on metals were 51% off, mostly too high, which misses, and is no better than guessing one value for all (rev-vdW-DF2 was 50% off, and misses). The worst was four times too high, in a perfect layer that left its fragments no free site, and 3 more layers gave no value. The 10 chances that a precursor reacts at a collision were 4.2 decades off, too high in 8, which misses, and is no better than guessing one value for all (rev-vdW-DF2 was 4.0 decades off, too high in 8, and misses). About half of those references are our estimates from the dose that saturates a face, whereas the calculation is for its best site. The 12 chances that H₂ or CH₄ reacts at a collision with a metal were 1.6 decades off, too high in 12, which passes (rev-vdW-DF2 was 1.0 decades off, too high in 10, and passes). The 43 full layers' densities were 27% off, which misses. On metals the outcome was right for 42 of 43 molecules that react on heating, and 18 of 27 that leave whole, which misses. Another 5 of its slowest cases hadn't ended. No rate was checked for a precursor of Mo, Ru or Hf, on a native oxide, or for any precursor on a layer.", "Of 30 random early layers that were searched again, twice as hard and from another seed, 28 (nine on conductors) were compared in r²SCAN+rVV10, as the other two had since been given another form. The full layer's count changed in 10 (36%), by one molecule in seven and by two in three, so its density is rough. At the same coverage the mean energy of adding moved by 0.05 eV on average (4% of its mean size), either way. The first molecule's moved by over 0.1 eV in five, and by 0.69 eV (32%) at most.", "Every molecule takes one form, that of the first on the clean face, and counts only if it lies about as close to the face as that. Later reactions, such as further bonds to the face or cross-links, are left out, as are the barriers to adding each molecule. The cell holds a whole number of molecules, so the density comes in steps of 0.63 per nm². A real layer has disorder and gaps that so small a cell can't show.", "Energies are electronic ones, extrapolated to no smearing, with no zero-point, thermal or entropy terms and no spin–orbit coupling. They hold for this slab and coverage, and the slab's size wasn't varied for this case.", "These are calculated steps on ideal slabs, and no forecast of whether or where a film grows, even where the methods agree. A rule that we built on such steps called 22 of 50 published cases of selective deposition rightly (44%), where always saying “no selectivity” gets 25."], "doubts": ["Some of these results are doubtful; see the notes after them."], "coverages": {"about": "An energy of adding is the equation's, for each molecule that was added since the row before, and is negative where that is favourable. Heights are those of each molecule's top atom above the clean face's four highest heavy atoms. The hidden share and the widest opening (a circle's diameter) are of the molecules' van der Waals spheres, seen from straight above. The spacing is the mean distance to the nearest molecule's foot. Charges are Bader's, for each molecule's largest fragment. All but the energies are r²SCAN+rVV10's.", "in_order": [{"molecules": 0, "per_nm2": 0.0, "dipole_e_Å": 0.04, "work_function_eV": 5.14}, {"molecules": 1, "per_nm2": 0.6, "energy_of_adding_eV": {"r²SCAN+rVV10": -1.51, "rev-vdW-DF2": -1.16, "optB88-vdW": -1.1, "RPBE": 1.08}, "bonds_to_the_face": {"Si–Ru": {"for_each_molecule": 1.0, "mean_Å": 3.04}, "C–Ru": {"for_each_molecule": 3.0, "mean_Å": 2.28}, "N–Ru": {"for_each_molecule": 1.0, "mean_Å": 2.39}}, "heights_Å": [5.8], "spacing_Å": 13.5, "hidden_share": 0.33, "widest_opening_Å": 7.2, "charge_e": -0.28, "dipole_e_Å": 1.05, "work_function_eV": 3.97}, {"molecules": 2, "per_nm2": 1.3, "bonds_to_the_face": {"C–Ru": {"for_each_molecule": 3.0, "mean_Å": 2.27}, "Si–Ru": {"for_each_molecule": 0.5, "mean_Å": 3.03}, "N–Ru": {"for_each_molecule": 0.5, "mean_Å": 2.41}}, "heights_Å": [5.9, 6.5], "spacing_Å": 5.1, "hidden_share": 0.64, "widest_opening_Å": 4.5, "charge_e": -0.35, "dipole_e_Å": 1.24, "work_function_eV": 3.75}, {"molecules": 3, "per_nm2": 1.9, "is": "the full layer", "bonds_to_the_face": {"Si–Ru": {"for_each_molecule": 0.3, "mean_Å": 3.03}, "C–Ru": {"for_each_molecule": 3.0, "mean_Å": 2.27}, "N–Ru": {"for_each_molecule": 0.3, "mean_Å": 2.41}}, "heights_Å": [5.9, 6.6, 6.9], "spacing_Å": 6.4, "hidden_share": 0.91, "widest_opening_Å": 1.9, "charge_e": -0.37, "dipole_e_Å": 1.32, "work_function_eV": 3.65}, {"molecules": 4, "per_nm2": 2.5, "is": "one more than the full layer", "bonds_to_the_face": {"C–Ru": {"for_each_molecule": 3.0, "mean_Å": 2.28}, "N–Ru": {"for_each_molecule": 0.2, "mean_Å": 2.38}}, "heights_Å": [5.7, 6.6, 7.8, 8.1], "spacing_Å": 5.1, "hidden_share": 1.0, "widest_opening_Å": 0.3, "charge_e": -0.38, "dipole_e_Å": 1.38, "work_function_eV": 3.57}]}, "full_layer": {"criterion": "By our own criterion the layer is full once further molecules would each gain over 0.9 eV less than the first, on average. That is, roughly and within bounds of our own, how much more weakly a molecule could bind and still be taken up and stay at 200 °C.", "molecules": 3, "per_nm2": 1.9, "count_by_each_method_among_the_listed_coverages": {"r²SCAN+rVV10": 3, "rev-vdW-DF2": 4, "optB88-vdW": 4, "RPBE": 3}}, "values": [{"quantity": "the energy of adding the first molecule", "eV": {"r²SCAN+rVV10": -1.51, "rev-vdW-DF2": -1.16, "optB88-vdW": -1.1, "RPBE": 1.08}, "agreement": "The slab's 3 methods with dispersion agree on the sign, and span 0.41 eV, or 27% of r²SCAN+rVV10's value. RPBE, without dispersion, has the opposite sign to r²SCAN+rVV10."}, {"quantity": "the mean energy of adding a molecule, up to the full layer", "eV": {"r²SCAN+rVV10": -1.29, "rev-vdW-DF2": -1.02, "optB88-vdW": -1.08, "RPBE": 1.18}, "agreement": "The slab's 3 methods with dispersion agree on the sign, and span 0.27 eV, or 21% of r²SCAN+rVV10's value. RPBE, without dispersion, has the opposite sign to r²SCAN+rVV10."}], "notes": ["On a 3×3 mesh of k-points, r²SCAN+rVV10 moves the first molecule's energy by +0.02 eV (2%).", "On a 3×3 mesh of k-points, r²SCAN+rVV10 moves the full layer's mean energy by +0.03 eV (2%).", "optB88-vdW's values are less sure, since the program warned of the cell with 4 molecules (density in vacuum).", "rev-vdW-DF2's values are less sure, since the program warned of the cell with 4 molecules (density in vacuum).", "RPBE's values are less sure, since the program warned of the cell with 4 molecules (density in vacuum)."], "structure": {"about": "The full layer as r²SCAN+rVV10 relaxed it, in Å, without the hydrogens on carbon. The vacuum lies along +z.", "cell_in_the_plane": [[13.49, 0.0], [-6.74, 11.68]], "molecules": ["Si 3.22 11.85 15.26; C 3.97 13.03 14.00; C 1.37 11.77 15.51; C 3.87 12.38 16.94; C 5.22 7.66 15.02; Si 5.00 9.35 15.78; C 6.61 10.28 15.80; C 4.36 9.05 17.52; N 3.80 10.22 14.79; H 2.98 9.61 14.70", "Si 4.88 3.17 15.61; C 4.11 3.79 13.99; C 4.64 1.32 15.73; C 3.93 3.91 17.05; C 9.21 4.29 16.37; Si 7.50 4.10 17.08; C 7.03 5.69 17.95; C 7.43 2.71 18.34; N 6.49 3.74 15.72; H 6.96 3.81 14.82", "Si -2.10 7.80 15.59; C -1.42 8.51 13.95; C -3.94 8.03 15.77; C -1.29 8.83 16.93; C 1.39 6.27 15.97; Si -0.21 5.45 16.51; C -0.35 5.63 18.37; C -0.22 3.63 16.07; N -1.58 6.17 15.71; H -2.11 5.52 15.14"], "atoms_of_the_face_that_they_are_bonded_to": "Ru 12.15 0.79 12.31; Ru 9.45 0.79 12.34; Ru 10.77 3.11 12.34; Ru 5.39 3.10 12.38; Ru 2.69 3.10 12.33; Ru 4.04 5.42 12.32; Ru 0.01 7.78 12.32; Ru -2.69 7.78 12.37; Ru 4.03 10.11 12.39; Ru -1.35 10.13 12.33"}, "notes_on_the_results": {"doubts": ["The program warned of the cell with 4 molecules (density in vacuum)."]}, "run_times": ["search for a layer's packing with the learned potential PET-MAD and D3(BJ), 6 runs (127 to 262 atoms): 315 to 1,817 s each on 32 vCPUs (AMD EPYC, Intel Xeon).", "r²SCAN+rVV10 relaxation, with the learned potential PET-MAD choosing the steps, 3 runs (100 to 154 atoms): 84 to 243 s each on 16 vCPUs (AMD EPYC).", "r²SCAN+rVV10 single point, with a search for lower electronic states, 8 runs (100 to 235 atoms): 1,199 to 3,308 s each on 16 vCPUs (AMD EPYC, Intel Xeon).", "anneals by molecular dynamics, and relaxations with a learned potential, and not DFT, 5 runs (127 to 235 atoms): 155 to 184 s each on one shared H100.", "r²SCAN+rVV10 start of a relaxation, with the learned potential PET-MAD choosing the steps, 25 runs (127 to 235 atoms): 192 to 774 s each on 16 vCPUs (AMD EPYC, Intel Xeon).", "r²SCAN+rVV10 relaxation of a molecule in the DFT code, with the learned potential PET-MAD choosing the steps, 2 runs (2 to 28 atoms): 13 to 72 s each on 8 vCPUs (AMD EPYC).", "r²SCAN+rVV10 single point of a molecule in the DFT code, with a search for lower electronic states, 2 runs (2 to 28 atoms): 14 to 61 s each on 8 vCPUs (AMD EPYC).", "search for a layer's weakest molecule with the learned potential PET-MAD and D3(BJ) (181 atoms): 179 s on 16 vCPUs (AMD EPYC).", "rev-vdW-DF2 single point, with a search for lower electronic states, 6 runs (100 to 208 atoms): 384 to 1,060 s each on 16 vCPUs (AMD EPYC, Intel Xeon).", "optB88-vdW single point, with a search for lower electronic states, 6 runs (100 to 208 atoms): 578 to 959 s each on 16 vCPUs (AMD EPYC).", "RPBE single point, with a search for lower electronic states, 6 runs (100 to 208 atoms): 387 to 957 s each on 16 vCPUs (AMD EPYC).", "rev-vdW-DF2 single point of a molecule in the DFT code, with a search for lower electronic states, 2 runs (2 to 28 atoms): 14 to 50 s each on 8 vCPUs (AMD EPYC).", "optB88-vdW single point of a molecule in the DFT code, with a search for lower electronic states, 2 runs (2 to 28 atoms): 14 to 58 s each on 8 vCPUs (AMD EPYC).", "RPBE single point of a molecule in the DFT code, with a search for lower electronic states, 2 runs (2 to 28 atoms): 7 to 28 s each on 8 vCPUs (AMD EPYC).", "r²SCAN+rVV10 single point, with a search for lower electronic states, 3 runs (100 to 181 atoms): 806 to 1,295 s each on 32 vCPUs (AMD EPYC, Intel Xeon)."]}